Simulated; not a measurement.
{"reaction": "TeH(NHMe) → Te + MeNH2", "what": "Reductive elimination of H–NHMe from hydrido(methylamido)tellurium, in the gas", "ligands": {"NHMe": "methylamido"}, "about": "Each species is calculated as one uncharged molecule in vacuum, in its lowest form found, whatever its form in a real solid, liquid or vapour. Molecules are chosen to fill series, and some have never been made.", "series": ["Reductive elimination of H–NHMe from MH(NHMe), in the gas", "Reductive elimination of H–X from TeHX, in the gas"], "method": {"program": "The DFT code, in Gaussian basis sets, with all electrons and scalar relativity (X2C).", "structures": "Shapes, conformers and spins were searched with the learned potential OrbMol-v2. The lowest few of each spin were then relaxed in PBE0-D3(BJ), which also gave the harmonic vibrations. That used x2c-TZVPPall on C and H, and the energies' basis on other atoms.", "energies": "Single points on those structures, each with a search for lower electronic states, in x2c-TZVPPall (quadruple zeta from K on) with added diffuse functions, and with no counterpoise correction. Open shells are unrestricted, and so is a singlet where that lowers it. Each species has the spin that is lowest in ωB97M-V, which is the main method. ωB97M(2) is a double hybrid.", "CCSD(T)": "On restricted Hartree–Fock orbitals, in x2c-TZVPPall, plus MP2's change on going to x2c-QZVPPall with added diffuse functions. Hf to Hg instead have cc-pwCVTZ-PP and cc-pwCVQZ-PP, with core potentials. The valence is correlated, with any shells just under it, and the rest is frozen. It isn't extrapolated to a complete basis.", "thermal_terms": "An ideal gas at 1 bar, of rigid rotors with PBE0-D3(BJ)'s unscaled harmonic vibrations. The entropy of modes under about 100 cm⁻¹ is damped by Grimme's formula. Only one conformer counts, so entropies and free energies of floppy molecules are rough. All the methods share these terms, and the spin–orbit shift.", "charges_and_bond_orders": "Intrinsic charges and spin populations come from the DFT code's own form of intrinsic atomic orbitals, and bond orders are Wiberg–Mayer indices in similar orbitals.", "spin_orbit_coupling": "Only degenerate radicals' first-order lowering is counted, from their PBE0 orbitals, or for a free atom from the DFT code's built-in PBE atom."}, "check_against_measurements": "This reaction counts as unchecked, as the check had too few cases like it. On 16 measured enthalpies of reductive elimination (of H2, CH4, SiH4 or a halogen, mostly from groups 13 and 14), ωB97M-V is off by a mean of 11 kJ/mol (3.7%), and passes the marks that were set beforehand.", "check_of_the_search": "Of 139 random reactions that were searched again, with 2.5 times the effort and other random starts, 0 of 263 species and 2 of 32 saddles came out over 4 kJ/mol lower. The largest fall in a barrier was 41 kJ/mol (13%). The reaction enthalpies moved by a mean of 0.1 kJ/mol (0.04%). That leaves out 1 whose repeat hadn't ended.", "doubts": ["Te has a degenerate ground state, whose spin–orbit lowering (about 27 kJ/mol to first order) is treated only roughly, and may be missed in part or wholly. Every method shares that error."], "products_less_reactants": {"enthalpy_at_298_K_kJ_per_mol": {"ωB97M-V": 45.5, "PBE0-D3(BJ)": 56.3, "r²SCAN-D4": 54.0, "ωB97M(2)": 55.0, "CCSD(T)": 50.1}, "agreement": "The 5 values agree on its sign. They span 11 kJ/mol, or 24% of ωB97M-V's.", "its_parts_kJ_per_mol": {"ωB97M-V electronic energy": 60.5, "spin–orbit shift": -26.6, "PBE0-D3(BJ) zero-point energy": 9.1, "heating to 298 K": 2.5}, "PBE0-D3(BJ)_entropy_at_298_K_J_per_mol_K": 114, "ωB97M-V_Gibbs_energy_at_1_bar_kJ_per_mol": {"298 K": 11, "500 K": -12, "700 K": -34}, "D3(BJ)_dispersion's_part_of_PBE0's_value_kJ_per_mol": 7.5}, "barrier": {"path": "One step, in the reactant's spin, in which a hydrogen moves from the centre to the ligand, which leaves. No other mechanism was searched, and one may be faster. No saddle in the product's spin was searched, nor the crossing to it, so the real rate may be higher or lower by powers of ten.", "search": "It's the lowest found in 16 tries with the learned potential OrbMol-v2, refined in PBE0-D3(BJ). It was followed downhill to both sides in PBE0-D3(BJ) too.", "check_against_measurements": "This reaction counts as unchecked, as the check had too few cases like it. A check on 9 measured activation energies (of β-hydride elimination from alkyls of B, Al and Ga, and of the decay of SiH4, Si2H6 and GeH4) missed its marks, as only 5 gave a saddle in PBE0. With ωB97M-V added for such saddles, 9 of the same cases give one, and ωB97M-V is off by a mean of 10 kJ/mol (6.3%), and most on Si2H6, whose saddle lies under its products. Its changes between like molecules are 83% off, and too few are clear for a verdict.", "notes": ["The saddle is a singlet, and leads to products of that spin or to their complex. Reaching the triplet product needs a change of spin, and a saddle in that spin may lie lower."], "from_the_separate_reactants_to_the_saddle_without_tunnelling": {"enthalpy_at_298_K_kJ_per_mol": {"ωB97M-V": 150.1, "PBE0-D3(BJ)": 139.7, "r²SCAN-D4": 133.6, "ωB97M(2)": 146.3, "CCSD(T)": 141.9}, "agreement": "The 5 values agree on its sign. They span 17 kJ/mol, or 11% of ωB97M-V's.", "its_parts_kJ_per_mol": {"ωB97M-V electronic energy": 157.9, "spin–orbit shift": -1.9, "PBE0-D3(BJ) zero-point energy": -5.2, "heating to 298 K": -0.7}, "PBE0-D3(BJ)_entropy_at_298_K_J_per_mol_K": -3, "ωB97M-V_Gibbs_energy_at_1_bar_kJ_per_mol": {"298 K": 151, "500 K": 152, "700 K": 153}, "D3(BJ)_dispersion's_part_of_PBE0's_value_kJ_per_mol": -0.1}, "saddle_in_PBE0-D3(BJ)": {"imaginary_wavenumber_cm⁻¹": 1500, "breaking": [{"bond": "Te–H", "length_Å": 1.743, "order": 0.7}, {"bond": "Te–N", "length_Å": 2.164, "order": 0.94}], "forming": [{"bond": "N–H", "length_Å": 1.512, "order": 0.26}], "moving_hydrogen's_intrinsic_charge_e": 0.18, "centre's_intrinsic_charge_e": -0.04, "atoms_Å": "Te 0.000 0.000 0.000; H -1.508 0.867 0.118; C -2.377 -0.736 -1.807; N -1.663 0.421 -1.318; H -1.751 -1.403 -2.413; H -2.748 -1.310 -0.957; H -3.236 -0.409 -2.401; H -1.329 1.042 -2.042"}}, "rates": {"method": "Transition-state theory for this one path, with no tunnelling or recrossing. It's capped where the step or its reverse would outrun the collisions of hard spheres 5 Å across. No saddle in the product's spin was searched, nor the crossing to it, so the real rate may be higher or lower by powers of ten. It's the forward rate alone, in the high-pressure limit, so a small molecule at a reactor's pressure can be far slower, and a surface far faster. The rates aren't checked against measurements, and an error of 10 kJ/mol changes one 8-fold at 300 °C. The methods share their entropies, whose error can be tenfold too, and isn't in the spread.", "200 °C": {"log10_of_the_rate_per_s": {"ωB97M-V": -3.8, "PBE0-D3(BJ)": -2.6, "r²SCAN-D4": -2.0, "ωB97M(2)": -3.4, "CCSD(T)": -2.9}, "spread_across_methods_in_powers_of_ten": 1.8, "in_ωB97M-V": {"set_by": "the saddle", "ΔH_kJ_per_mol": 149, "log10_of_the_prefactor_of_exp(−ΔH/RT)_per_s": 12.7}}, "300 °C": {"log10_of_the_rate_per_s": {"ωB97M-V": -0.8, "PBE0-D3(BJ)": 0.1, "r²SCAN-D4": 0.7, "ωB97M(2)": -0.5, "CCSD(T)": -0.1}, "spread_across_methods_in_powers_of_ten": 1.5, "in_ωB97M-V": {"set_by": "the saddle", "ΔH_kJ_per_mol": 149, "log10_of_the_prefactor_of_exp(−ΔH/RT)_per_s": 12.7}}, "400 °C": {"log10_of_the_rate_per_s": {"ωB97M-V": 1.3, "PBE0-D3(BJ)": 2.1, "r²SCAN-D4": 2.5, "ωB97M(2)": 1.5, "CCSD(T)": 1.9}, "spread_across_methods_in_powers_of_ten": 1.3, "in_ωB97M-V": {"set_by": "the saddle", "ΔH_kJ_per_mol": 148, "log10_of_the_prefactor_of_exp(−ΔH/RT)_per_s": 12.7}}}, "species": [{"species": "TeH(NHMe)", "name": "hydrido(methylamido)tellurium", "formula": "CH5NTe", "spin": "singlet", "starts_relaxed": {"by the learned potential": 24, "by DFT, until clearly higher": 3}, "in_PBE0-D3(BJ)": {"bonds_to_the_centre": [{"ligand": "H", "count": 1, "distances_Å": {"Te–H": 1.677}, "bond_order": 0.94, "relaxed_force_constant_N_per_m": 247, "ligand's_intrinsic_charge_e": -0.06}, {"ligand": "NHMe", "count": 1, "distances_Å": {"Te–N": 2.013}, "bond_order": 0.94, "relaxed_force_constant_N_per_m": 252, "ligand's_intrinsic_charge_e": -0.26}], "angles_degrees": {"H–Te–N": [98]}, "centre's_charge_e": {"intrinsic": 0.32, "Bader": 0.66}, "dipole_moment_D": 1.22, "highest_filled_level_eV": -6.28, "orbital_gap_eV": 5.21, "zero_point_energy_kJ_per_mol": 159.5, "entropy_at_298_K_J_per_mol_K": 309, "strongest_harmonic_infrared_bands_[cm⁻¹,km/mol]": [[511, 51], [744, 53], [2054, 93], [2996, 66], [3071, 30]], "atoms_Å": "Te 0.000 0.000 0.000; H -1.432 0.666 0.562; C -1.698 -1.142 -2.154; N -0.546 -0.293 -1.915; H -1.819 -1.284 -3.232; H -1.525 -2.120 -1.703; H -2.641 -0.748 -1.752; H -0.639 0.599 -2.380"}}, {"species": "Te", "name": "tellurium atom", "formula": "Te", "spin": "triplet", "⟨S²⟩_in_ωB97M-V": 2.003, "spins_tried": ["singlet", "triplet"], "electronic_energies_of_other_low_spins_over_this_one_kJ_per_mol": {"broken-symmetry singlet (a mixture of spins, with ⟨S²⟩ = 1.01 in ωB97M-V)": {"ωB97M-V": 29.7, "PBE0-D3(BJ)": 32.4, "r²SCAN-D4": 31.2, "ωB97M(2)": 35.5}}, "in_PBE0-D3(BJ)": {"centre's_intrinsic_spin_population": 2.0, "dipole_moment_D": 0.0, "highest_filled_level_eV": -6.29, "orbital_gap_eV": 2.26, "zero_point_energy_kJ_per_mol": 0.0, "entropy_at_298_K_J_per_mol_K": 183, "atoms_Å": "Te 0.000 0.000 0.000"}}, {"species": "MeNH2", "name": "methylamine", "formula": "CH5N", "smiles": "CN", "spin": "singlet"}], "run_times": ["search over shapes, conformers and spins, with the learned potential OrbMol-v2, 2 runs (7 to 8 atoms): 12 to 24 s each on 4 vCPUs (AMD EPYC, Intel Xeon).", "PBE0-D3(BJ) relaxations and vibrations, in the DFT code, 3 runs (1 to 8 atoms): 18 to 117 s each on 4 vCPUs (AMD EPYC).", "single points in four functionals, with PBE0's charges and bond orders, in the DFT code, 5 runs (1 to 8 atoms): 11 to 119 s each on 4 vCPUs (AMD EPYC).", "PBE0 single points without and with spin–orbit coupling, in the DFT code, 4 runs (1 to 8 atoms): 3 to 12 s each on 4 vCPUs (AMD EPYC).", "CCSD(T) in a triple-zeta basis, and MP2 in a quadruple-zeta one, in the DFT code, 2 runs (8 atoms): 15 to 27 s each on 8 vCPUs (AMD EPYC).", "CCSD(T) in a triple-zeta basis, and MP2 in a quadruple-zeta one, in the DFT code, 2 runs (1 to 7 atoms): 5 to 10 s each on 4 vCPUs (AMD EPYC).", "search for the saddle point, with the learned potential OrbMol-v2 (8 atoms): 92 s on 4 vCPUs (AMD EPYC).", "PBE0-D3(BJ) saddle search and vibrations, in the DFT code (8 atoms): 172 s on 4 vCPUs (AMD EPYC)."]}